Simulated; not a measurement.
{"formula": "BaIr4In2Sn4", "space_group": "I-42m", "property": "band gap under pressure", "method": {"name": "r²SCAN, from cells of slightly less and more volume with the shape and atoms relaxed, at 0 K", "program": "dft", "known_error": "In our tests of r²SCAN on nine mostly stiff crystals without moments, the gap's dE/d ln V was on average 1.0 eV from the measured one and its dE/dP 7 meV per GPa, though a soft crystal's error per GPa can be many times that."}, "notes": ["The remaining notes are on the crystal's structure and ground state.", "In an intermetallic compound, boride, carbide or silicide of a transition metal, the gap in r²SCAN can be too wide as well as too narrow.", "With spin–orbit coupling a gap in r²SCAN is usually too narrow, so it needn't be nearer the real one than the gap without."], "caution": "Some of these results are doubtful; see the notes after them.", "values": {"gap_slope_with_pressure_meV_per_GPa": -0.4, "gap_slope_with_log_volume_eV": 0.04, "least_direct_gap_slope_with_log_volume_eV": -0.36, "hydrostatic_bulk_modulus_GPa": 121}, "structure": {"cell": {"a": 7.13, "c": 9.623}, "sites": [["Ba", "2a", 0, 0, 0], ["Ir", "8i", 0.1635, 0.1635, 0.4125], ["In", "4c", 0, 0.5, 0], ["Sn", "8i", 0.1822, 0.1822, 0.698]], "relaxed_in": "r²SCAN", "starting_structure": "a calculated one, made by putting other elements into a structure from the Materials Project or the Crystallography Open Database and relaxing it with the learned potential PET-OMat"}, "ground_state": {"method": "r²SCAN", "program": "dft", "energy_above_hull_meV_per_atom": 0, "band_gap_eV": 0.24, "band_gap_with_spin_orbit_eV": 0.0, "magnetic_order": "none"}, "notes_on_the_results": {"notes": ["With 1% less and more volume (steps of 0.01 in ln V), and the shape and atoms relaxed, the pressure changes by +1.24 and −1.18 GPa, which is a bulk modulus of 121 GPa. Each 1% of volume changes a by 0.38% and c by 0.24%.", "The r²SCAN gap changes by 0 meV when squeezed and by 0 meV when stretched, so dE/d ln V is 0.04 eV and dE/dP is −0.4 meV per GPa.", "The least direct gap changes by +4 meV when squeezed and by −4 meV when stretched, so its dE/d ln V is −0.36 eV and its dE/dP is 3.0 meV per GPa.", "A slope of under 1 eV in the volume is within the method's error, so even its sign is unsure.", "Spin–orbit coupling closes the gap in r²SCAN, so these values, which leave it out, may be far off.", "The remaining notes are on the crystal's structure and ground state.", "Spin–orbit coupling takes the ground state's density of states at the Fermi level from 0.00 to 0.03 per eV per atom."]}, "run_times": {"this_property": ["r²SCAN relaxation in a fixed cell, 5 runs (11 atoms, 192 k-points): from 8 s (1 step) to 19 s (4 steps) on 16 vCPUs (AMD EPYC), summing to 64 s.", "r²SCAN single point with band energies, 3 runs (11 atoms, 5×5×5 k-mesh, bands at 62 k-points): 29 to 39 s each on 4 vCPUs, summing to 99 s.", "Together these used 24 vCPU-minutes."]}}